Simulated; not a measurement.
{"formula": "ScZrGe2", "space_group": "Amm2", "property": "optical response and colour of a metal", "method": {"name": "r²SCAN", "program": "dft", "known_error": "In our tests on 21 metals, its reflectance near 633 nm missed the measured one by 4 percentage points in the median, but by 19 to 28 in copper, TiN and AuAl₂, and in an earlier test by 38 in VN."}, "notes": ["The spectrum is that of independent particles, without local fields or spin–orbit coupling. The free electrons' damping isn't calculated, but taken as 0.1 eV. The transitions between bands are smeared by 0.1 eV, and their lifetimes, which would smooth peaks and dips, are left out.", "A reflectance is a flat surface's at normal incidence, and the colour is that of its mirror reflection in daylight. They and ε are means over polarisations. The film is free-standing and has that mean ε, and the sunlight is AM1.5G. The sphere is far smaller than the wavelength, and a value for a range is a mean over photon energy.", "The lowest plasmon is taken as the first energy at which ε₁ rises through zero with an ε₂ under 2, or under 5 if that zero is sharp. The strongest peak of energy loss can lie far higher. Over 8 eV ε₁ often grazes zero, so the plasmon can be many eV wide, and another zero could have counted. Its energy hasn't been tested against measurement."], "structure": {"cell": {"a": 3.841, "b": 3.893, "c": 10.113}, "sites": [["Sc", "2a", 0, 0, 0], ["Zr", "2b", 0.5, 0, 0.2744], ["Ge", "2a", 0, 0, 0.7303], ["Ge", "2b", 0.5, 0, 0.5476]], "relaxed_in": "r²SCAN", "starting_structure": "a calculated one from the Alexandria database"}, "values": {"unscreened_plasma_energy_of_free_electrons_eV": 3.35, "least_unscreened_plasma_energy_over_polarisations_eV": 2.27, "polarisation_of_plasmon_and_onset": "along a", "lowest_plasmon_eV": 17.12, "interband_onset_eV": null, "reflectance_percent": {"450 nm": 43, "550 nm": 47, "633 nm": 48, "650 nm": 48}, "permittivity_at_633_nm": {"ε1": 6.4, "ε2": 18}, "interband_ε2": {"0.5 eV": 29, "0.75 eV": 25, "1 eV": 24, "1.25 eV": 25, "1.5 eV": 20, "2 eV": 18, "3 eV": 15, "5 eV": 12}, "colour_CIELAB": {"L*": 74, "a*": 1, "b*": 4, "C*": 4}, "sunlight_absorbed_by_an_opaque_piece_percent": 49, "daylight_through_a_10_nm_film_percent": 26, "width_of_hyperbolic_range_eV": 0.0, "absorption_of_a_small_sphere_in_water_um2_per_um3": {"400 to 700 nm": 13, "700 to 1350 nm": 5.5}, "mean_interband_ε2_from_800_to_2500_nm": 25}, "ground_state": {"method": "r²SCAN", "program": "dft", "energy_above_hull_meV_per_atom": 3, "magnetic_order": "none"}, "notes_on_the_results": {"notes": ["The free electrons' plasma energy is 3.35 eV (4.5 along a, 2.3 along b and 2.9 along c). The plasmon is given for light polarised along a, where the crystal conducts best. That polarisation's ε₁ first rises through zero at 1.29 eV, but with an ε₂ of 16 that is too damped to count as a plasmon. The lowest zero that is sharp, or has little loss, is the plasmon at 17.12 eV.", "For light polarised along a, the ε₂ of the transitions between bands is already over 1 at 0.3 eV, the lowest energy that is looked at, so no onset is given. A clear window, in which it stays under 1 just above the plasmon, is looked for only where the plasmon lies under 5 eV.", "At 633 nm, depending on the polarisation, it reflects 44% along a, 49% along b and 52% along c, a contrast of 9 points by the unrounded values.", "The absorption of a small sphere of it in water has no strong, clear peak between 0.5 and 5 eV, but rises to 40 μm² per μm³ by 5 eV. The sphere's plasmon needs ε₁ near −3.5 and a small ε₂.", "From 4.17 eV to 5.49 eV, ε₁ is negative for one polarisation and positive for another, and that is the widest of several such stretches. But to count as hyperbolic it has to be larger in size than ε₂ in both, and no such range is 0.05 eV wide. Within that stretch it comes nearest at 5.14 eV, where ε is −1.7 + 13i along a, 0.91 + 9.7i along b and 2.1 + 15i along c."]}, "run_times": {"this_property": ["r²SCAN single point with independent-particle optics (4 atoms, 864 k-points, 33 empty bands, k·p interpolation between the k-points): 18 min on 4 vCPUs (AMD EPYC)."]}}